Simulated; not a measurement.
{"formula": "Ga2GeO5", "space_group": "Pnnm", "property": "pair of antisites", "of": {"defect": "Ga and Ge on each other's sites", "charge": 0}, "method": {"name": "r²SCAN supercell, relaxed in a fixed cell", "program": "dft", "known_error": "It wasn't checked against measurement; in seven tests a larger cell changed it by up to 0.34 eV, and may change it by more where the two atoms aren't neighbours or leave their sites."}, "notes": ["Two nearby atoms of unlike elements, from among Ga and Ge, were exchanged in a supercell of 64 atoms that repeats every 10.0 Å, and all atoms were relaxed in the fixed cell.", "Only the neutral defect was calculated, though in a crystal with a gap a charged one may cost less.", "An element's sites are numbered in the order in which the structure lists them.", "The remaining notes are on the crystal's structure and ground state.", "The gap in r²SCAN is typically 20 to 30% too narrow, by our tests."], "structure": {"cell": {"a": 8.12, "b": 8.286, "c": 5.842}, "sites": [["Ga", "4e", 0, 0, 0.2437], ["Ga", "4g", 0.1304, 0.3601, 0], ["Ge", "4g", 0.2464, 0.7511, 0], ["O", "4g", 0.0741, 0.1367, 0], ["O", "4g", 0.1003, 0.5983, 0], ["O", "4g", 0.4309, 0.638, 0], ["O", "8h", 0.229, 0.8732, 0.2439]], "relaxed_in": "r²SCAN", "starting_structure": "a calculated one from the Materials Cloud three-dimensional crystals database, as copied in the data set Massive Atomic Diversity"}, "values": {"energy_to_exchange_two_nearby_atoms_eV": 0.46}, "ground_state": {"method": "r²SCAN", "program": "dft", "energy_above_hull_meV_per_atom": 14, "magnetic_order": "none"}, "notes_on_the_results": {"notes": ["The cheapest pair is Ga2–Ge (3.20 Å), whose exchange takes 0.46 eV.", "The mean distance to the atoms that were nearest to each site goes from 1.91 to 1.84 Å with Ge on Ga2's site (5 O, which end at 1.79 to 1.96 Å) and from 1.75 to 1.83 Å with Ga on Ge's site (4 O).", "The crystal's gap in r²SCAN is 3.29 eV, and the swap leaves no level deep in it, and no free electrons or holes.", "A learned potential (PET-OMat) finds the crystal itself ready to distort, which may be its own error, so DFT started from the undistorted crystal. Other minima weren't looked for, and one may be lower. Also relaxed: Ga2–Ge (3.37 Å), 0.05 eV higher; Ga2–Ge (3.22 Å), 0.07 eV higher; Ga1–Ge (3.21 Å), 0.24 eV higher; Ga1–Ge (3.29 Å), 0.25 eV higher."]}, "run_times": {"this_property": ["The learned potential PET-OMat, relaxations of a supercell with an antisite pair (64 atoms, 5 defect positions): 57 s on 16 vCPUs (AMD EPYC).", "r²SCAN relaxation in a fixed cell, 6 runs (64 atoms, 2×2×2 k-mesh): from 22 s (6 steps) to 46 s (9 steps) on 16 vCPUs (AMD EPYC), summing to 3.5 min.", "r²SCAN single point, 13 runs (64 atoms): from 23 s (2×2×2 k-mesh, spin-polarised) to 44 s (3×3×3 k-mesh) on 16 vCPUs (AMD EPYC), summing to 6.7 min.", "r²SCAN single point, 2 runs (32 atoms): 11 s (16 k-points) and 18 s (54 k-points) on 4 vCPUs.", "Together these used 3.0 vCPU-hours.", "Its runs, timed or not, include those on the perfect crystal."]}}